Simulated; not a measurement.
{"formula": "Ti3Ni4Bi2Sb2", "space_group": "I-42m", "property": "effective masses", "method": {"name": "r²SCAN without spin–orbit coupling or phonons, as the bare bands' conductivity masses, averaged over each edge's carriers at 300 K", "program": "The DFT code and BoltzTraP2 26.3.1", "known_error": "We have no test on the edges of a gap that may lie between d levels, whose masses depend strongly on the functional."}, "notes": ["A carrier's mass is the harmonic mean over directions.", "The distance to the next band is the least at one k-point, among the states within 0.1 eV of the edge.", "Spin–orbit coupling on its heavy atoms can change the masses markedly.", "Values are capped at 50 mₑ. A heavier mass is only rough, and the interpolation's noise can make it far too light.", "Coordinates of k are in the reciprocal axes of the conventional cell."], "caution": "The crystal's structure or ground state is in some doubt; see the notes after the results.", "structure": {"cell": {"a": 5.929, "c": 11.845}, "sites": [["Ti", "2a", 0, 0, 0], ["Ti", "4d", 0, 0.5, 0.25], ["Ni", "8i", 0.2351, 0.2351, 0.134], ["Bi", "4c", 0, 0.5, 0], ["Sb", "4e", 0, 0, 0.2635]], "relaxed_in": "r²SCAN", "starting_structure": "a calculated one from the Open Quantum Materials Database"}, "values": {"electron_mass_mₑ": 1.2, "electron_masses_by_direction_mₑ": {"in the ab plane": 1.9, "along c": 0.69}, "electron_density_of_states_mass_mₑ": 2.8, "effective_density_of_conduction_states_at_300_K_per_cm3": 1.2e+20, "conduction_bottom_at": "near k = (0.08, 0, 1)", "distance_to_the_next_conduction_band_eV": 0.0, "hole_mass_mₑ": 0.82, "hole_masses_by_direction_mₑ": {"in the ab plane": 0.55, "along c": "over 50"}, "hole_density_of_states_mass_mₑ": 2.3, "effective_density_of_valence_states_at_300_K_per_cm3": 8.7e+19, "valence_top_at": "zone-boundary point k = (0.5, 0.5, 0)", "distance_to_the_next_valence_band_eV": 0.22}, "ground_state": {"method": "r²SCAN", "program": "dft", "energy_above_hull_meV_per_atom": 0, "magnetic_order": "none"}, "notes_on_the_results": {"notes": ["Holes, whose edge lies at the zone-boundary point k = (0.5, 0.5, 0): 0.55 mₑ in the ab plane and over 190 along c, with a harmonic mean of 0.82. Their density-of-states mass, with all bands and valleys, is 2.28 mₑ. At the edge's own wavevector, the next band lies 0.30 eV lower. Among the states within 0.1 eV of the edge, that vertical distance falls to about 0.22 eV.", "The remaining notes are on the crystal's structure and ground state.", "Without spin–orbit coupling, a narrow gap in r²SCAN of a compound of Sb, Te, Hg or Tl can be too wide as well as too narrow."]}, "run_times": {"this_property": ["r²SCAN single point with band energies, 3 runs (11 atoms, 147 k-points): from 20 s (bands at 1 k-point) to 26 s (bands at 30 k-points) on 4 vCPUs (AMD EPYC), summing to 71 s.", "r²SCAN single point with band energies, 4 runs (11 atoms, 147 k-points): from 24 s (bands at 190 k-points) to 65 s (bands at 320 k-points) on 16 vCPUs, summing to 2.5 min.", "BoltzTraP2, band interpolation and Boltzmann transport (11 atoms, 8 bands, 469 irreducible k-points): 18 s on 4 vCPUs (AMD EPYC).", "Together these used 45 vCPU-minutes."]}}